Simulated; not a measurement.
{"formula": "CsLiPu2F8", "space_group": "P2/m", "property": "band gap", "method": {"name": "HSE06, without phonons or spin–orbit coupling", "program": "dft", "known_error": "We have no test on such magnets, and in our tests on four magnetic dioxides of actinides HSE06 missed the measured gap by 0.3 eV on average."}, "notes": ["Spin–orbit coupling, which is left out, splits a partly filled f shell, and may change this gap markedly.", "Coordinates of k are in the reciprocal axes of the conventional cell.", "The remaining notes are on the crystal's structure and ground state.", "A partly filled 5f shell has several states in r²SCAN, and a calculation can end in one that is up to 0.1 eV per atom above the lowest, with another gap and another ranking of the magnetic orders.", "r²SCAN puts the filled 5f levels of plutonium too high and the empty ones too low, so the real gap may be much wider than r²SCAN's, as it was by 1.5 to 2 eV in our tests of three dioxides.", "r²SCAN can choose the wrong magnetic order, or give one to a crystal that really has none."], "caution": "The crystal's structure or ground state is in some doubt; see the notes after the results.", "values": {"band_gap_eV": 3.59, "gap_type": "direct", "valence_top_at": "zone-boundary point k = (0.5, 0, 0)", "conduction_bottom_at": "zone-boundary point k = (0.5, 0, 0)", "least_direct_gap_eV": 3.59, "band_gap_with_spin_orbit_eV": null}, "structure": {"cell": {"a": 6.664, "b": 4.111, "c": 7.709, "beta": 102.64}, "sites": [["Cs", "1a", 0, 0, 0], ["Li", "1c", 0, 0, 0.5], ["Pu", "2n", 0.451, 0.5, 0.7336], ["F", "2m", 0.2114, 0, 0.6911], ["F", "2m", 0.3877, 0, 0.253], ["F", "2n", 0.2779, 0.5, 0.4405], ["F", "2n", 0.3049, 0.5, 0.9873]], "relaxed_in": "r²SCAN", "starting_structure": "a calculated one from the Alexandria database"}, "ground_state": {"method": "r²SCAN", "program": "dft", "energy_above_hull_meV_per_atom": 109, "band_gap_eV": 0.96, "band_gap_with_spin_orbit_eV": 0.76, "magnetic_order": "ferromagnetic", "kind_of_order_is_decided_in_this_method": false}, "notes_on_the_results": {"notes": ["Both edges belong to the majority spin.", "The valence bands are as high at Γ, to within 0.01 eV.", "HSE06 with spin–orbit coupling isn't set up here for magnets. The change that the coupling makes in r²SCAN would leave a gap of 3.39 eV, but what it does to this partly filled shell there needn't hold in HSE06.", "The remaining notes are on the crystal's structure and ground state.", "The crystal's relaxation moved far from the starting structure.", "The crystal's relaxation began in space group P-1 with 12 atoms in the primitive cell, and ended within 0.03 Å of the higher symmetry of space group P2/m.", "The ground state's moments on plutonium are the spins alone, without the orbital moments that spin–orbit coupling brings. The real moments on plutonium, and their order, may be quite different, or they may vanish.", "The magnetic order is undecided, since the lowest states are too close to rank with confidence."]}, "run_times": {"this_property": ["HSE06 single point with band energies, 2 runs (12 atoms, 45 k-points, bands at 9 k-points, spin-polarised): 5.6 to 8.1 min each on 16 vCPUs (Intel Xeon).", "PBEsol+U single point, 2 runs (12 atoms, 12 k-points, spin-polarised): 33 to 62 s each on 4 vCPUs (Intel Xeon).", "PBEsol+U search for the lowest filling of the orbitals (12 atoms, 12 k-points, spin-polarised, light settings): 91 s on 4 vCPUs (Intel Xeon).", "Together these used 3.9 vCPU-hours."]}}